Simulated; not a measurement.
{"formula": "MgRh2Zn8", "space_group": "C2/m", "property": "orbital make-up of the electronic states", "method": {"name": "r²SCAN, with Löwdin's projections of the states", "program": "our DFT code", "known_error": "In our tests on 61 crystals, our DFT code and VASP agreed within 0.05 eV on a centre and 1 point on a share nine times in ten, but another choice of orbitals often changes a share by 10 to 60% of itself, and typically moves a centre by 0.1 eV, or by 0.3 for an early metal's d and 0.7 for a metal's p."}, "notes": ["Our DFT code projects the states on free atoms' orbitals, made orthogonal by Löwdin's method, and our own script averages over energy, so counts and shares are approximate.", "A shell's centre is the mean energy of the middle 80% of its filled states, over all its element's atoms, and its marks are the means around their 10% and 90% points. Its count includes its share of the bonds, so a formally empty shell has one too.", "In our tests against measurement (in arXiv:1505.05245 and arXiv:2007.11150), r²SCAN put the d states of Zn and Cd 1.6 to 3.2 eV too high.", "Energies are from the Fermi level, and states are counted down to −12 eV, or −17 for Zn 3d. A shell may have gaps between its marks, so its centre is a mean and needn't be a level. Weight in a distant band can pull a mark far out, and the centre too.", "Densities of states are of both spins, and are converged to about 5%, except beside narrow peaks and in dips. Those at the Fermi level are averaged over about 0.1 eV, so beside a steep edge they take in its tail."], "caution": "Some of these results are doubtful; see the notes after them.", "structure": {"cell": {"a": 12.794, "b": 4.183, "c": 6.729, "beta": 116.54}, "sites": [["Mg", "2a", 0, 0, 0], ["Rh", "4i", 0.2514, 0, 0.3111], ["Zn", "4i", 0.1009, 0, 0.4752], ["Zn", "4i", 0.2096, 0, 0.8941], ["Zn", "4i", 0.3686, 0, 0.7421], ["Zn", "4i", 0.4385, 0, 0.2678]], "relaxed_in": "r²SCAN", "starting_structure": "a calculated one from the Alexandria database"}, "values": {"filled_shells": {"Rh 4d": {"electrons_per_atom": 8.9, "centre_eV": -2.44, "lower_mark_eV": -4.9, "upper_mark_eV": -1.1}, "Zn 3d": {"electrons_per_atom": 10.0, "centre_eV": -7.6, "lower_mark_eV": -8.2, "upper_mark_eV": -7.0}}, "states_at_the_fermi_level_per_eV_per_atom": 0.28, "mean_states_per_eV_per_atom_in_ranges_from_the_fermi_level": {"−1.5 to 0 eV": 0.41, "−0.3 to 0 eV": 0.27, "0 to 0.3 eV": 0.29, "0 to 1.5 eV": 0.26}, "shares_at_the_fermi_level_percent": {"Rh 4d": 26, "Zn 3d": 2, "the rest": 72}, "states_at_the_fermi_level_per_eV_per_atom_of_its_element": {"Rh 4d": 0.4, "Zn 3d": 0.007}}, "ground_state": {"method": "r²SCAN", "program": "our DFT code", "energy_above_hull_meV_per_atom": 85, "magnetic_order": "none"}, "notes_on_the_results": {"notes": ["Within 1.5 eV of the Fermi level the density of states, per eV and atom and averaged over about 0.1 eV, is highest (0.93) at the lower end of that range. Within 1.5 eV of the Fermi level it is lowest (0.22) at +1.35 eV.", "The rest of the states lies in shells that aren't named, such as most elements' outer s, or in no orbital, as between the atoms. At the Fermi level it is so large that the named shells are a poor description. Most metals' empty p shells aren't projected on, so their neighbours' counts and shares take in part of that weight."]}, "run_times": {"this_property": ["Our DFT code, r²SCAN single point with density of states (11 atoms, 486 k-points, 3,179-point k-mesh for the density of states): 1.7 min on 16 vCPUs (Intel Xeon)."]}}